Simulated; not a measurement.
{"formula": "Ba2PtF6", "space_group": "Cmce", "property": "large polarons", "method": {"name": "r²SCAN, by Fröhlich's model and Feynman's solution of it, from the band masses, the Born charges and the vibrations at Γ", "program": "dft", "known_error": "In our tests on six simple semiconductors and halides, the electrons' coupling lay within 20% of the value that follows from measurements in five (listed by Devreese, arXiv:cond-mat/0004497) and was half of it in CuCl (whose measured phonon we took from memory), and holes, edges of d or f bands and compounds of Pb, Bi or Po weren't tested."}, "notes": ["Spin–orbit coupling is left out. Where an edge is made of the levels of Pt, other than s levels, it can change that carrier's mass severalfold, and the other values change with the mass.", "Masses are in electron masses, at the polar phonons' energy from each band edge, and α is the Fröhlich coupling. The model leaves out short-range forces, which can trap a carrier whatever its α.", "Here k is in the reciprocal vectors of the cell that is given.", "The remaining notes are on the crystal's structure and ground state.", "In our tests on compounds of Rh, Ir, Pd, Pt or Au with oxygen or a halogen, the gap in r²SCAN was typically 30 to 50% narrower than HSE06's, which may itself be too wide.", "With spin–orbit coupling a gap in r²SCAN is usually too narrow, so it needn't be nearer the real one than the gap without."], "structure": {"cell": {"a": 16.943, "b": 6.256, "c": 6.25}, "sites": [["Ba", "8d", 0.3393, 0, 0], ["Pt", "4a", 0, 0, 0], ["F", "8e", 0.25, 0.2428, 0.25], ["F", "16g", 0.0852, 0.1538, 0.8458]], "relaxed_in": "r²SCAN", "starting_structure": "a guess, made by putting other elements into another crystal's structure, and relaxing or resizing it with learned potentials"}, "values": {"electron_frohlich_coupling": 20.7, "electron_polaron_binding_meV": null, "electron_polaron_mass_m_e": null, "hole_frohlich_coupling": null, "hole_polaron_binding_meV": null, "hole_polaron_mass_m_e": null, "mean_longitudinal_polar_phonon_meV": 33}, "ground_state": {"method": "r²SCAN", "program": "dft", "energy_above_hull_meV_per_atom": 72, "magnetic_order": "none"}, "notes_on_the_results": {"notes": ["ε∞ is 2.51 and ε₀ is 7.16, and 1/ε∞ − 1/ε₀, as a mean over directions, is 0.258. The longitudinal polar modes that screen most lie between 13 and 67 meV. One mean stands for them only roughly.", "Electrons, at the zone-boundary point k = (0.5, 0.5, 0.5): the conductivity mass is 11, and α uses ⟨√m⟩² = 15, over 2 bands. Summed over the polar modes, α is 20.73, and with a mean phonon of 33 meV the length √(ħ/2mω) is 2.8 Å. The polaron is bound by 1610 meV, and its mass is 150000. With the band's anisotropy, the coupling is taken to add to the polaron's mass as α = 29.31 would in a round band. The bands' mixing, which is left out, would make the polaron heavier. By direction and band, the masses run from about 5.4 to 280 or more, so one mass stands for them only roughly. The polaron's binding and mass count as no value, since so strongly coupled a carrier may well trap itself and hop, which a large polaron's model doesn't describe.", "Holes, at the zone-boundary point k = (0.5, 0.5, 0.5): their bands are flat in some direction, so they have no mass, and the model doesn't apply."]}, "run_times": {"this_property": ["r²SCAN DFPT Γ-point phonons, permittivity and Born charges with their ground state (18 atoms, 36 k-points, further k-points of its own for the field's response): 47 s on 16 vCPUs (Intel Xeon).", "r²SCAN single point with band energies (18 atoms, 36 k-points, bands at 91 k-points): 17 s on 16 vCPUs (Intel Xeon).", "r²SCAN single point with band energies, 2 runs (18 atoms, 36 k-points, bands at 4 k-points): 13 to 18 s each on 4 vCPUs (Intel Xeon).", "Together these used 19 vCPU-minutes."]}}